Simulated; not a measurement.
{"stack_from_the_bottom_up": "B2 RuSi(110) | about 7.5 F atoms per nm² | B2 RuSi(110)", "subject": "The electrical resistance and the adhesion of a join that holds foreign atoms, such as an etch, a precursor or the air leaves, as at the floor of a via in a chip's wiring.", "series": ["Conductors on both sides of about 7.5 F atoms per nm² (what changes is the conductor)", "About 7.5 foreign atoms per nm² between two crystals of B2 RuSi(110) (what changes is their element)"], "method": {"structure": "Plane-wave PAW r²SCAN in our DFT code, at 0 K, with a smooth cutoff centred on 570 eV and no spin–orbit coupling. The slab has 106 atoms and 60 Å², with vacuum beyond it and a dipole correction. Its crystals share one plane lattice, at which each bulk was relaxed along the normal. Each lead's outer planes keep that bulk's spacing, and the upper ones move as one block. The rest was relaxed with 12 k-points in the plane and 0.2 eV of Gaussian smearing, without spin.", "search": "The learned potentials PET-MAD-XS and PET-MAD proposed forms, in 3,060 relaxations and short anneals. Those varied each crystal's translation and twin, the foreign atoms' places, those of a compound's unlike atoms, and the number of each lead's atoms at its face (by whole formula units), which come from or go to its bulk. The first, independent searches ended 0.15, 0.17, 0.21 and 0.21 J/m² over PET-MAD's lowest, and others went on from their forms, so a lower one may well exist. r²SCAN relaxed 12 forms, and the lowest that kept both leads' crystals whole is given, whose start PET-MAD had put 0.10 J/m² over its own. The faces, their orientation and the repeat were chosen, and the foreign atoms were kept at the join and from forming a gas's molecules, so their loss wasn't tried.", "resistance": "Landauer transmission at zero bias between two semi-infinite perfect crystals, from plane-wave PAW DFT in our DFT code, in r²SCAN, PBEsol and LAK (the meta-GGA of Lebeda, Aschebrock and Kümmel), all on one structure. The junction's potential comes from a slab of 206 atoms, with about 15 Å or more of each crystal, k-points that span 38 Å or more, a Gaussian smearing of 0.1 eV and no search for lower electronic states. Each crystal's potential comes from a bulk run of its own. The plane waves fade out smoothly around 570 eV in r²SCAN, 510 eV in PBEsol and 570 eV in LAK. The conductance per area, G, is averaged over the electrons' energies at 300 K, with the atoms at rest, and is summed over 1,119 inequivalent k-points in r²SCAN, which the program refined. With G₁ and G₂ the perfect crystals' ballistic conductances, the specific resistance is 1/G − (1/G₁ + 1/G₂)/2, a formula that takes the arriving electrons' directions to be randomised. 1 fΩ m² is 10⁻¹⁵ Ω m².", "adhesion": "The work of separation is the least that was found for a cut at the join, with the foreign atoms free to take any place on either face, so a fast crack may need more. The leads' atoms only relax after each such move, though that can rebuild a face. None comes from or goes to the bulk on parting, so the faces keep any vacancies of the join. The potentials relaxed 930 partings, and r²SCAN their best 6. Those came from two independent searches, whose works agreed within 0.01 J/m². They tried other places for the foreign atoms only in cuts that ran among them or within about a plane of the nearest, though then from any depth, and only relaxed the other cuts. Each half keeps the stack's plane lattice, and was shaken and relaxed by r²SCAN, with no other search for reconstructions. The energies are single points with 30 k-points and 0.15 eV of smearing, extrapolated to none, each with a search for lower electronic states, which tries other magnetic orders in r²SCAN only. PBEsol and RPBE use r²SCAN's structures, scaled evenly to their own mean volume of the two leads."}, "checks_and_errors": {"resistance": "This method missed its lab check. On sharp joins of 27 pairs of elemental metals, the main method differed from the resistances measured in cold, mostly sputtered multilayers by a factor of 1.8 on average, with 16 too high, and several off by over threefold. A magnet counted by a quarter of the sum of its two spins' resistances. Without the 4 pairs that mix most in those samples the mean factor was 1.6. Where two pairs' measurements differ by over 75%, it ordered them rightly 83% of the time. Through a layer of h-BN it was many orders of magnitude under the one measurement, whose transferred sheet may not have been in clean contact. We found no usable measurement for a conducting liner, a residue or a compound's join. As a second code, SIESTA with TBtrans repeated 88 of our smaller junctions in PBEsol, on the same structures and by the same formula. Of those, 53 had a liner or residue, and 81 were drawn at random. It gave no result on 2 more. It hadn't finished 2 more. Our DFT code's whole resistance differed from SIESTA's by a median 1.9%, and by at most 17%.", "adhesion": "Works of adhesion missed our lab check, on 12 similar pairs, nearly all with Cu. Clean cells at 0 K differed from the measurements, most of which were made hot, by 99% of their size on average (10 too high).", "our_tests_of_these_stacks": "In 12 stacks, longer leads with refined k-points moved the resistance by under 4%, but by 9% through graphene. In eight, denser k-points moved the work by under 1%. The structure is far less sure. Nearly tied forms have differed twofold in resistance. In ten such joins a repeat of 1.6 to 2 times the area, with nearly the same amount, changed the resistance by a median 11% and by up to 33%. It changed the work by a median 11% and by up to 43%, except that the weakest join's doubled. Those changes include any misses of the searches. In 12 drawn at random, a search of twice the effort from another seed ended over 0.01 J/m² lower twice and higher twice, by up to 0.09 J/m² (about 4% of a typical work). ", "limits": "A join with foreign atoms is in the lowest form that was found with the conductors' faces free to rearrange, and not as a process would leave it. Leads of one conductor are aligned or twinned, so their clean join has no ordinary grain boundary and little or no resistance, whereas two conductors' has its own. The repeat is too small for wide islands. Semilocal functionals can make an oxide or a halide conduct too well."}, "layers_in_r²SCAN": {"lower RuSi": {"crystal": "CsCl type", "surface_cells": 5, "principal_strains_in_the_plane_percent": [0.0, 0.0], "strain_along_the_normal_percent": 0.0}, "F": {"atoms": {"F": 4}, "atoms_per_nm2": 6.7, "range_of_their_heights_A": 1.84}, "upper RuSi": {"crystal": "CsCl type", "surface_cells": 5, "principal_strains_in_the_plane_percent": [0.0, 0.0], "strain_along_the_normal_percent": 0.0, "least_angle_between_its_closest_rows_and_those_of_the_crystal_below_deg": 0}, "the_conductor's_atoms_at_the_join_beyond_two_perfect_faces": 2}, "resistance": {"by_method": {"r²SCAN": {"specific_resistance_fOhm_m2": 6.95, "conductance_per_fOhm_m2": 0.1075, "perfect_crystal's_ballistic_conductance_per_fOhm_m2": 0.425, "percent_of_channels_reflected": 74.7, "program's_estimate_of_the_k_sum's_error_in_the_conductance_percent": 0.8}, "PBEsol": {"specific_resistance_fOhm_m2": 6.15, "conductance_per_fOhm_m2": 0.1197, "perfect_crystal's_ballistic_conductance_per_fOhm_m2": 0.455, "percent_of_channels_reflected": 73.7, "change_in_the_resistance_on_every_other_k_point_percent": -5.8}, "LAK": {"specific_resistance_fOhm_m2": 7.21, "conductance_per_fOhm_m2": 0.105, "perfect_crystal's_ballistic_conductance_per_fOhm_m2": 0.433, "percent_of_channels_reflected": 75.7, "change_in_the_resistance_on_every_other_k_point_percent": -5.5}}, "range_across_methods_as_percent_of_their_mean": 15.7, "what_it_adds_to_a_via_of_10_by_10_nm_in_r²SCAN_ohm": 69.5}, "adhesion": {"the weakest cut": {"work_of_separation_J_m2": {"r²SCAN": 2.03, "PBEsol": 2.1, "RPBE": 1.33}, "F_atoms_on_each_half": {"lower": 2, "upper": 2}, "outer_layers_of_each_relaxed_half_ending_at_its_face": {"lower": "5 Ru + 4 Si / 3 Si + 2 Ru / 2 F", "upper": "5 Ru + 5 Si / 4 Ru + 4 Si / 2 F"}, "work_functions_of_the_parted_faces_in_r²SCAN_eV": {"lower half": 5.24, "upper half": 5.14}}}, "other_low_forms": [{"r²SCAN_energy_over_the_given_form_J_m2": 0.008, "r²SCAN_specific_resistance_fOhm_m2": 6.65}, {"r²SCAN_energy_over_the_given_form_J_m2": 0.04, "r²SCAN_specific_resistance_fOhm_m2": 6.69}], "with_copper_for_comparison": {"Cu(111) | about 7.5 F atoms per nm² | Cu(111)": {"specific_resistance_fOhm_m2": {"r²SCAN": 1.11, "PBEsol": 1.05, "LAK": 1.14}, "work_of_separation_J_m2": {"r²SCAN": 1.47, "PBEsol": 1.47, "RPBE": 0.62}, "notes": ["On parting, 1 Cu of the leads moved by over 1 Å (up to 2.7), and the work includes whatever that rebuilding gains."]}}, "bonds_and_charges_in_r²SCAN": {"F": {"its_atoms": {"F": {"atoms": 4, "mean_bader_charge_e": -0.89}}, "their_neighbours": {"F-F": {"shortest_A": 2.44}, "F-Si": {"shortest_A": 1.62, "within_2.02_A": {"for_each_atom": 1.0, "mean_A": 1.65}}, "F-Ru": {"shortest_A": 2.3, "within_2.42_A": {"for_each_atom": 0.8, "mean_A": 2.33}}}, "the_leads'_atoms_within_its_range_of_heights": {"Si": {"atoms": 4, "mean_bader_charge_e": 1.15}, "Ru": {"atoms": 3, "mean_bader_charge_e": -0.74}}, "the_leads'_atoms_that_it_touches_beyond_that_range": {"Ru": {"atoms": 2, "mean_bader_charge_e": -0.67}, "Si": {"atoms": 1, "mean_bader_charge_e": 1.43}}}, "the leads' deeper relaxed planes": {"lower RuSi": {"Ru": {"atoms": 10, "mean_bader_charge_e": -0.77}, "Si": {"atoms": 10, "mean_bader_charge_e": 0.85}}, "upper RuSi": {"Si": {"atoms": 10, "mean_bader_charge_e": 0.79}, "Ru": {"atoms": 10, "mean_bader_charge_e": -0.78}}}, "net_bader_charge_e_per_nm2": {"F": -5.9}}, "notes": ["From the bottom up, the repeat's layers of atoms around the F are 5 Ru + 5 Si / 5 Ru + 4 Si / 3 Ru + 3 Si + 1 F (over 0.6 Å) / 3 F + 1 Si / 3 Ru + 3 Si / 5 Ru + 5 Si, with 2.0, 1.9, 1.1, 1.1 and 2.0 Å between their mean heights. The plane there that the fewest bonds between the leads' atoms cross has 46% as many as in the lower crystal, counting a bond as fading from 2.6 to 2.9 Å.", "On parting, 1 Ru + 1 Si of the leads moved by over 1 Å (up to 2.8), and the work includes whatever that rebuilding gains."], "structure": {"about": "The relaxed slab. Its first 20 atoms and its next 20 are perfect crystal, which the lower and the upper lead continue.", "cell_A": [[7.1372, 0.0, 0.0], [2.3791, 8.4112, 0.0], [0.0, 0.0, 35.0]], "atoms_A": [["Ru", 2.379, 0.841, 8.56], ["Ru", 4.758, 4.206, 8.56], ["Ru", 7.137, 7.57, 8.56], ["Ru", 7.137, 2.523, 8.56], ["Ru", 2.379, 5.888, 8.56], ["Si", 4.758, 1.682, 8.56], ["Si", 7.137, 5.047, 8.56], ["Si", 0.0, 0.0, 8.56], ["Si", 2.379, 3.364, 8.56], ["Si", 4.758, 6.729, 8.56], ["Ru", 3.569, 7.57, 6.5], ["Ru", 3.569, 2.523, 6.5], ["Ru", 5.948, 5.888, 6.5], ["Ru", 5.948, 0.841, 6.5], ["Ru", 1.19, 4.206, 6.5], ["Si", 3.569, 0.0, 6.5], ["Si", 5.948, 3.364, 6.5], ["Si", 8.327, 6.729, 6.5], ["Si", 1.19, 1.682, 6.5], ["Si", 3.569, 5.047, 6.5], ["Si", 4.877, 6.68, 25.018], ["Si", 4.877, 1.633, 25.018], ["Si", 7.256, 4.997, 25.018], ["Si", 2.498, 8.362, 25.018], ["Si", 2.498, 3.315, 25.018], ["Ru", 2.498, 5.839, 25.018], ["Ru", 2.498, 0.792, 25.018], ["Ru", 4.877, 4.156, 25.018], ["Ru", 7.256, 7.521, 25.018], ["Ru", 7.256, 2.474, 25.018], ["Si", 6.066, 8.362, 27.078], ["Si", 6.066, 3.315, 27.078], ["Si", 8.445, 6.68, 27.078], ["Si", 1.308, 1.633, 27.078], ["Si", 3.687, 4.997, 27.078], ["Ru", 3.687, 7.521, 27.078], ["Ru", 3.687, 2.474, 27.078], ["Ru", 6.066, 5.839, 27.078], ["Ru", 6.066, 0.792, 27.078], ["Ru", 1.308, 4.156, 27.078], ["Ru", 5.912, 5.972, 14.675], ["Ru", 5.982, 0.802, 14.708], ["Ru", 1.23, 4.289, 14.602], ["Ru", 3.533, 7.545, 14.682], ["Ru", 3.506, 2.473, 14.642], ["Si", 8.304, 6.768, 14.784], ["Si", 1.178, 1.756, 14.745], ["Si", 3.566, 4.939, 14.729], ["Si", 5.897, 8.376, 14.738], ["Si", 4.609, 1.664, 16.524], ["Ru", 4.741, 4.228, 12.617], ["Ru", 7.14, 7.581, 12.631], ["Ru", 7.154, 2.493, 12.616], ["Ru", 2.385, 5.916, 12.61], ["Ru", 2.375, 0.801, 12.626], ["Si", 7.108, 4.99, 12.71], ["Si", 0.014, -0.004, 12.672], ["Si", 2.354, 3.395, 12.672], ["Si", 4.759, 6.723, 12.706], ["Si", 4.783, 1.742, 12.76], ["Ru", 3.562, 2.514, 10.602], ["Ru", 5.961, 5.893, 10.594], ["Ru", 5.935, 0.835, 10.588], ["Ru", 1.19, 4.211, 10.591], ["Ru", 3.57, 7.573, 10.575], ["Si", 5.946, 3.362, 10.63], ["Si", 8.33, 6.732, 10.619], ["Si", 1.173, 1.689, 10.635], ["Si", 3.585, 5.041, 10.64], ["Si", 3.569, 0.001, 10.618], ["Si", 2.385, 8.373, 16.803], ["Si", 3.91, 5.064, 19.016], ["Si", 8.438, 6.698, 18.859], ["Ru", 5.97, 0.69, 18.962], ["Ru", 3.647, 7.445, 18.854], ["Ru", 6.089, 5.991, 18.854], ["Si", 2.491, 3.268, 20.914], ["Si", 4.893, 6.712, 20.924], ["Si", 4.85, 1.716, 20.837], ["Si", 7.262, 4.953, 20.766], ["Si", 2.515, 8.398, 20.823], ["Ru", 7.266, 2.467, 21.002], ["Ru", 2.472, 5.745, 20.882], ["Ru", 2.547, 0.787, 20.921], ["Ru", 4.884, 4.165, 20.978], ["Ru", 7.295, 7.459, 20.992], ["Si", 3.71, 4.98, 22.944], ["Si", 6.07, 8.368, 22.926], ["Si", 6.115, 3.296, 22.96], ["Si", 8.439, 6.672, 22.964], ["Si", 1.292, 1.655, 22.945], ["Ru", 1.336, 4.177, 23.0], ["Ru", 3.669, 7.511, 22.948], ["Ru", 3.691, 2.461, 22.978], ["Ru", 6.064, 5.839, 23.012], ["Ru", 6.06, 0.784, 23.003], ["F", 6.609, 4.057, 16.166], ["Si", 4.83, 6.746, 16.771], ["Ru", 2.342, 0.749, 16.741], ["F", 3.273, 4.108, 17.843], ["Ru", 7.163, 7.675, 16.779], ["F", 7.976, 3.223, 18.009], ["Si", 3.588, 0.067, 18.807], ["Si", 7.465, 4.667, 17.469], ["Ru", 2.3, 5.913, 16.74], ["F", 5.329, 2.527, 17.73]]}, "run_times": ["r²SCAN relaxation of a bulk crystal, in our DFT code (2 atoms): 9 s on 16 vCPUs (AMD EPYC).", "r²SCAN relaxation of the bulk crystals on their common plane lattice, in our DFT code (2 atoms): 10 s on 16 vCPUs (AMD EPYC).", "search for the stack's forms with the learned potentials PET-MAD-XS and PET-MAD, 10 runs (108 to 110 atoms): 1,170 to 4,500 s each on 16 vCPUs (AMD EPYC, Intel Xeon).", "r²SCAN relaxation of the stack, in our DFT code, 12 runs (106 to 110 atoms): 418 to 2,047 s each on 16 vCPUs (AMD EPYC, Intel Xeon).", "r²SCAN single point of a strained bulk crystal, in our DFT code (2 atoms): 36 s on 16 vCPUs (Intel Xeon).", "r²SCAN single point, in our DFT code, 5 runs (50 to 106 atoms): 1,435 to 2,465 s each on 16 vCPUs (AMD EPYC, Intel Xeon, Intel Xeon 6975P-C).", "search for the weakest cut with the learned potentials PET-MAD-XS and PET-MAD, 2 runs (106 atoms): 281 to 326 s each on 16 vCPUs (AMD EPYC, Intel Xeon).", "r²SCAN relaxation of one of the parted halves, in our DFT code, 12 runs (49 to 57 atoms): 56 to 499 s each on 16 vCPUs (AMD EPYC, Intel Xeon, Intel Xeon 6975P-C).", "PBEsol relaxation of a bulk crystal, in our DFT code (2 atoms): 9 s on 16 vCPUs (AMD EPYC).", "PBEsol single point, in our DFT code, 3 runs (50 to 106 atoms): 253 to 1,405 s each on 16 vCPUs (AMD EPYC, Intel Xeon).", "RPBE relaxation of a bulk crystal, in our DFT code (2 atoms): 20 s on 16 vCPUs (Intel Xeon).", "RPBE single point, in our DFT code, 3 runs (50 to 106 atoms): 276 to 1,817 s each on 16 vCPUs (AMD EPYC, Intel Xeon, Intel Xeon 6975P-C).", "r²SCAN transmission in our DFT code, 4 runs (206 atoms): 81 to 565 s each on one H100.", "PBEsol transmission in our DFT code (206 atoms): 94 s on one H100.", "LAK transmission in our DFT code (206 atoms): 96 s on one H100."]}